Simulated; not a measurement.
{"formula": "Ni2RhB", "space_group": "Cmcm", "property": "magnetic ground state among collinear orders", "method": {"name": "r²SCAN", "program": "dft", "known_error": "On metals of V to Ni other than oxides and halides in our tests, it told rightly whether a magnet has a net moment or is an antiferromagnet in 82 of 96, made strong magnets' net moments 14% too large on average, and gave moments to 13 of 22 that have no magnetic order. Its competing phases and elements may have used any of our builds. Put on one zero, their energies agreed within 0.13 meV per atom in nine of ten, but about one magnetic run in fifty ended in another state."}, "notes": ["The moments are spins alone, and a site's is that within a sphere whose radius is about 0.4 of its atom's shortest bond.", "Moments that are too large can reverse the polarisation's sign, as they do in iron.", "In our tests r²SCAN made most magnetic metals' net moments too large, a few by over half. A weak moment can be several times too large, and even a large one may not be real."], "caution": "Some of these results are doubtful; see the notes after them.", "values": {"magnetic_order": "ferromagnetic", "kind_of_order_is_decided_in_this_method": false, "net_moment_μB_per_formula_unit": 0.56, "magnetisation_T": 0.16, "site_moments_μB": {"Ni": 0.21, "Rh": 0.18}, "spin_polarisation_at_fermi_level_percent": -40, "list_of_orders": [{"order": "parallel spins", "energy_meV_per_magnetic_atom": 0}, {"order": "no moments", "energy_meV_per_magnetic_atom": 1.8}]}, "structure": {"cell": {"a": 2.847, "b": 8.268, "c": 6.832}, "sites": [["Ni", "8f", 0, 0.1424, 0.0666], ["Rh", "4c", 0, 0.4258, 0.25], ["B", "4c", 0, 0.7297, 0.25]], "relaxed_in": "r²SCAN", "starting_structure": "a calculated one, made by putting other elements into a structure from the Materials Project or the Crystallography Open Database and relaxing it with the learned potential PET-OMat"}, "ground_state": {"method": "r²SCAN", "program": "dft", "energy_above_hull_meV_per_atom": 16}, "notes_on_the_results": {"notes": ["By their coarse meshes of k-points, the list's energies can be several meV off.", "The polarisation is averaged over about 0.1 eV, and is negative since it favours the minority spin.", "The magnetic order is undecided, since the lowest states are too close to rank with confidence. One of them has no moments, and the values are for another. DFT often gives a metal weak moments that the real one lacks, so this one's may not be real.", "This is the lowest state found from 23 collinear starts. The list's distances and energies, per Ni or Rh atom, are from rougher runs with fewer k-points, on the structure relaxed from parallel spins. With the two compared states relaxed and with the full k-points, the best other state lies 1.9 meV per Ni or Rh atom higher."]}}